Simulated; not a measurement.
{"series": "interstitial O in a stack of HfO₂/SiO₂ on Si(001), by its depth at interface 1, the upper (001) face of Si under SiO₂", "what_changes": "its depth, and with it the local bonds and strain, and the potential of any built-in field, which in a glass is an accident of this small cell", "about": "These values are gathered from the members' own records, and the series may have further members that aren't given here. A pair of members is compared in the methods that have both. The methods disagree on it if two put it in opposite orders, each by more than any stated margin, and it's otherwise too close to tell if one is within that margin. Signs are counted likewise. A percentage is null where the mean size is within the margin. Agreement between methods doesn't show that they're right.", "quantities": [{"quantity": "the formation energy of charge 0, in eV, with atoms exchanged with their elements", "methods_and_checks": ["Plane-wave PAW DFT, with waves that fade out about a cutoff of 510 eV and end at 561, the one k-point (¼, ¼, ¼) and 0.01 eV of Gaussian smearing. The meta-GGA r²SCAN and the screened hybrid HSE06 each relaxed all the atoms, at a fixed lattice. Each cell is a periodic stack of 200 to 350 atoms or so, and a charge's images are corrected for in a model of layered dielectrics. Each charge has the lowest form that a search found near that site with the charge kept at the defect. Where a level lies outside the stack's gap, one of its charges is only metastable, and may lie several eV over a form that gives its carrier to the bands. A layer's band edges are calculated apart, in the same functional on a k-mesh, and lined up by the potential at its inner atoms. They are the bulk material's, and lack a thin layer's confinement, though a monolayer's are those of the lone sheet. A crystal's have r²SCAN's shift from spin–orbit coupling, which nothing else has, and a glass's lie in the tails of its bands. Against 10 measured levels of dangling bonds at Si and SiC under SiO₂, HSE06 was 0.58 eV off on average (28% of the gap). That failed our check, as it did no better between like cases than predicting no change. On Si its +1/0 levels were on average 0.31 eV too low (28%), and its 0/−1 levels 0.13 eV too high (12%). On SiC those of a C adatom over a second-layer C, which may not be the measured centre, were 2.01 eV too high (62%). Against 46 measured levels of main-group defects in bulk crystals, placed in the middle of such stacks' channels, HSE06 gave a value for 43, and was 0.13 eV off on average (7% of the gap). That missed our marks, but beat predicting no change between like cases. Against 24 measured levels of transition metals placed likewise, HSE06 was 0.18 eV off on average (13% of the gap). That passed our check. Against 9 measured levels in insulators, which are less surely assigned, HSE06 gave a value for 7, and was 0.54 eV off on average (8% of the insulator's calculated gap), mostly too low. That missed our marks, but beat predicting no change between like cases. Against 36 measured valence offsets at insulators, HSE06 was 0.73 eV off on average (36% of their size), mostly too low. That missed our marks, but beat predicting no change between like cases. HSE06's isotropic hyperfine couplings were a median of 22% from 9 measured ones. That missed our marks, but beat predicting no change between like cases."], "members": [{"member": "6.5 Å into the Si from interface 1, the upper (001) face of Si under SiO₂ (started beside Si52)", "note": "A cell of twice the area moves HSE06's energy of charge 0 by +0.16 eV, so the values aren't converged to better than that.", "HSE06": -2.75, "HISS": -3.0, "r²SCAN": -2.94}, {"member": "3.5 Å into the Si from interface 1, the upper (001) face of Si under SiO₂ (started beside Si77)", "note": "A cell of twice the area moves HSE06's energy of charge 0 by +0.17 eV, so the values aren't converged to better than that.", "HSE06": -2.99, "HISS": -3.25, "r²SCAN": -3.17}, {"member": "0.8 Å into the Si from interface 1, the upper (001) face of Si under SiO₂ (started beside O237)", "note": "A cell of twice the area moves HSE06's energy of charge 0 by +0.17 eV and −1 by -0.24 eV, so the values aren't converged to better than that. In a cell of twice the area, charge −1 relaxed to other bonds, which is part of its change there.", "HSE06": -3.76, "HISS": -4.07, "r²SCAN": -3.94}, {"member": "0.8 Å into the Si from interface 1, the upper (001) face of Si under SiO₂ (started beside Si95)", "note": "A cell of twice the area moves HSE06's energy of charge 0 by +0.15 eV, so the values aren't converged to better than that.", "HSE06": -4.08, "HISS": -4.39, "r²SCAN": -4.25}, {"member": "0.6 Å into the Si from interface 1, the upper (001) face of Si under SiO₂ (started beside O107)", "note": "In HSE06's charge −1 and −2 the defect's rebonding has left Si82 short of a bond, about 5 Å away and 1.7 Å into the Si from interface 1, the upper (001) face of Si under SiO₂. In HSE06's charge −1 and −2 the defect's rebonding has left Si88 short of a bond, about 5 Å away and 1.9 Å into the Si from interface 1, the upper (001) face of Si under SiO₂. In charge −1 an unpaired electron is centred there. A carrier on such an atom counts as staying at the defect, but the place given doesn't follow it there. In HSE06's charge 0 the added atom has displaced one of the stack's own, which leaves O107 as the interstitial. The place given is that one's, but the near atoms are centred on the added atom. A cell of twice the area moves HSE06's energy of charge 0 by +0.15 eV and −1 by +0.16 eV, so the values aren't converged to better than that.", "HSE06": -4.43, "HISS": -4.79, "r²SCAN": -4.58}, {"member": "0.6 Å into the Si from interface 1, the upper (001) face of Si under SiO₂ (started beside O99)", "note": "In HSE06's charge 0 the added atom has displaced one of the stack's own, which leaves O107 as the interstitial. A cell of twice the area moves HSE06's energy of charge 0 by +0.15 eV, so the values aren't converged to better than that.", "HSE06": -4.43, "HISS": -4.79, "r²SCAN": -4.58}, {"member": "0.6 Å into the Si from interface 1, the upper (001) face of Si under SiO₂ (started beside O100)", "note": "In charge −1 the atoms ended in different forms in HSE06 and r²SCAN, so part of their difference is one of structure. A cell of twice the area moves HSE06's energy of charge 0 by +0.15 eV, so the values aren't converged to better than that.", "HSE06": -4.43, "HISS": -4.79, "r²SCAN": -4.58}], "agreement": {"margin": 0.05, "all methods": {"on_each_member's_sign": {"agree": 7, "disagree": 0}, "on_each_pair's_order": {"agree": 18, "disagree": 0, "too_close_to_tell": 3}}, "HISS against HSE06": {"on_each_member's_sign": {"agree": 7, "disagree": 0}, "on_each_pair's_order": {"agree": 18, "disagree": 0, "too_close_to_tell": 3}, "mean_difference": -0.316, "mean_absolute_difference_as_percent_of_the_mean_size": 8.2, "mean_absolute_difference_in_changes_between_members_as_percent_of_their_mean_size": 6.8}, "r²SCAN against HSE06": {"on_each_member's_sign": {"agree": 7, "disagree": 0}, "on_each_pair's_order": {"agree": 18, "disagree": 0, "too_close_to_tell": 3}, "mean_difference": -0.167, "mean_absolute_difference_as_percent_of_the_mean_size": 4.4, "mean_absolute_difference_in_changes_between_members_as_percent_of_their_mean_size": 2.4}}}, {"quantity": "the level 0/−1, in eV over the valence edge of Si", "methods_and_checks": ["Plane-wave PAW DFT, with waves that fade out about a cutoff of 510 eV and end at 561, the one k-point (¼, ¼, ¼) and 0.01 eV of Gaussian smearing. The meta-GGA r²SCAN and the screened hybrid HSE06 each relaxed all the atoms, at a fixed lattice. Each cell is a periodic stack of 200 to 350 atoms or so, and a charge's images are corrected for in a model of layered dielectrics. Each charge has the lowest form that a search found near that site with the charge kept at the defect. Where a level lies outside the stack's gap, one of its charges is only metastable, and may lie several eV over a form that gives its carrier to the bands. A layer's band edges are calculated apart, in the same functional on a k-mesh, and lined up by the potential at its inner atoms. They are the bulk material's, and lack a thin layer's confinement, though a monolayer's are those of the lone sheet. A crystal's have r²SCAN's shift from spin–orbit coupling, which nothing else has, and a glass's lie in the tails of its bands. Against 10 measured levels of dangling bonds at Si and SiC under SiO₂, HSE06 was 0.58 eV off on average (28% of the gap). That failed our check, as it did no better between like cases than predicting no change. On Si its +1/0 levels were on average 0.31 eV too low (28%), and its 0/−1 levels 0.13 eV too high (12%). On SiC those of a C adatom over a second-layer C, which may not be the measured centre, were 2.01 eV too high (62%). Against 46 measured levels of main-group defects in bulk crystals, placed in the middle of such stacks' channels, HSE06 gave a value for 43, and was 0.13 eV off on average (7% of the gap). That missed our marks, but beat predicting no change between like cases. Against 24 measured levels of transition metals placed likewise, HSE06 was 0.18 eV off on average (13% of the gap). That passed our check. Against 9 measured levels in insulators, which are less surely assigned, HSE06 gave a value for 7, and was 0.54 eV off on average (8% of the insulator's calculated gap), mostly too low. That missed our marks, but beat predicting no change between like cases. Against 36 measured valence offsets at insulators, HSE06 was 0.73 eV off on average (36% of their size), mostly too low. That missed our marks, but beat predicting no change between like cases. HSE06's isotropic hyperfine couplings were a median of 22% from 9 measured ones. That missed our marks, but beat predicting no change between like cases."], "members": [{"member": "in charge 0, 0.6 Å into the Si from interface 1, the upper (001) face of Si under SiO₂; in charge −1, 0.4 Å into the Si from interface 1, the upper (001) face of Si under SiO₂ (started beside O100)", "note": "In HSE06 these two charges are never the lowest together. In charge −1 the atoms ended in different forms in HSE06 and r²SCAN, so part of their difference is one of structure. A cell of twice the area moves HSE06's energy of charge 0 by +0.15 eV, so the values aren't converged to better than that.", "HSE06": 4.38, "HISS": 4.92, "TASK": 4.53, "r²SCAN": 3.98}, {"member": "in charge 0, 0.6 Å into the Si from interface 1, the upper (001) face of Si under SiO₂; in charge −1, 1.0 Å into the amorphous SiO₂ from interface 1, the upper (001) face of Si under SiO₂ (started beside O107)", "note": "In HSE06 these two charges are never the lowest together. In HSE06's charge −1 and −2 the defect's rebonding has left Si82 short of a bond, about 5 Å away and 1.7 Å into the Si from interface 1, the upper (001) face of Si under SiO₂. In HSE06's charge −1 and −2 the defect's rebonding has left Si88 short of a bond, about 5 Å away and 1.9 Å into the Si from interface 1, the upper (001) face of Si under SiO₂. In charge −1 an unpaired electron is centred there. A carrier on such an atom counts as staying at the defect, but the place given doesn't follow it there. In HSE06's charge 0 the added atom has displaced one of the stack's own, which leaves O107 as the interstitial. The place given is that one's, but the near atoms are centred on the added atom. A cell of twice the area moves HSE06's energy of charge 0 by +0.15 eV and −1 by +0.16 eV, so the values aren't converged to better than that.", "HSE06": 3.59, "HISS": 4.12, "TASK": 3.18, "r²SCAN": 3.2}, {"member": "in charge 0, 0.8 Å into the Si from interface 1, the upper (001) face of Si under SiO₂; in charge −1, 2.5 Å into the amorphous SiO₂ from interface 1, the upper (001) face of Si under SiO₂ (started beside O237)", "note": "In HSE06 these two charges are never the lowest together. A cell of twice the area moves HSE06's energy of charge 0 by +0.17 eV and −1 by -0.24 eV, so the values aren't converged to better than that. In a cell of twice the area, charge −1 relaxed to other bonds, which is part of its change there."}]}, {"quantity": "the level 0/−2, in eV over the valence edge of Si", "methods_and_checks": ["Plane-wave PAW DFT, with waves that fade out about a cutoff of 510 eV and end at 561, the one k-point (¼, ¼, ¼) and 0.01 eV of Gaussian smearing. The meta-GGA r²SCAN and the screened hybrid HSE06 each relaxed all the atoms, at a fixed lattice. Each cell is a periodic stack of 200 to 350 atoms or so, and a charge's images are corrected for in a model of layered dielectrics. Each charge has the lowest form that a search found near that site with the charge kept at the defect. Where a level lies outside the stack's gap, one of its charges is only metastable, and may lie several eV over a form that gives its carrier to the bands. A layer's band edges are calculated apart, in the same functional on a k-mesh, and lined up by the potential at its inner atoms. They are the bulk material's, and lack a thin layer's confinement, though a monolayer's are those of the lone sheet. A crystal's have r²SCAN's shift from spin–orbit coupling, which nothing else has, and a glass's lie in the tails of its bands. Against 10 measured levels of dangling bonds at Si and SiC under SiO₂, HSE06 was 0.58 eV off on average (28% of the gap). That failed our check, as it did no better between like cases than predicting no change. On Si its +1/0 levels were on average 0.31 eV too low (28%), and its 0/−1 levels 0.13 eV too high (12%). On SiC those of a C adatom over a second-layer C, which may not be the measured centre, were 2.01 eV too high (62%). Against 46 measured levels of main-group defects in bulk crystals, placed in the middle of such stacks' channels, HSE06 gave a value for 43, and was 0.13 eV off on average (7% of the gap). That missed our marks, but beat predicting no change between like cases. Against 24 measured levels of transition metals placed likewise, HSE06 was 0.18 eV off on average (13% of the gap). That passed our check. Against 9 measured levels in insulators, which are less surely assigned, HSE06 gave a value for 7, and was 0.54 eV off on average (8% of the insulator's calculated gap), mostly too low. That missed our marks, but beat predicting no change between like cases. Against 36 measured valence offsets at insulators, HSE06 was 0.73 eV off on average (36% of their size), mostly too low. That missed our marks, but beat predicting no change between like cases. HSE06's isotropic hyperfine couplings were a median of 22% from 9 measured ones. That missed our marks, but beat predicting no change between like cases."], "members": [{"member": "in charge 0, 0.6 Å into the Si from interface 1, the upper (001) face of Si under SiO₂; in charge −2, 0.3 Å into the Si from interface 1, the upper (001) face of Si under SiO₂ (started beside O100)", "note": "In charge −1 the atoms ended in different forms in HSE06 and r²SCAN, so part of their difference is one of structure. A cell of twice the area moves HSE06's energy of charge 0 by +0.15 eV, so the values aren't converged to better than that.", "HSE06": 2.57, "HISS": 3.02, "TASK": 2.46, "r²SCAN": 2.28}, {"member": "in charge 0, 0.6 Å into the Si from interface 1, the upper (001) face of Si under SiO₂; in charge −2, 1.0 Å into the amorphous SiO₂ from interface 1, the upper (001) face of Si under SiO₂ (started beside O107)", "note": "In HSE06's charge −1 and −2 the defect's rebonding has left Si82 short of a bond, about 5 Å away and 1.7 Å into the Si from interface 1, the upper (001) face of Si under SiO₂. In HSE06's charge −1 and −2 the defect's rebonding has left Si88 short of a bond, about 5 Å away and 1.9 Å into the Si from interface 1, the upper (001) face of Si under SiO₂. In charge −1 an unpaired electron is centred there. A carrier on such an atom counts as staying at the defect, but the place given doesn't follow it there. In HSE06's charge 0 the added atom has displaced one of the stack's own, which leaves O107 as the interstitial. The place given is that one's, but the near atoms are centred on the added atom. A cell of twice the area moves HSE06's energy of charge 0 by +0.15 eV and −1 by +0.16 eV, so the values aren't converged to better than that.", "HSE06": 2.47, "HISS": 2.9, "TASK": 2.2, "r²SCAN": 2.13}, {"member": "in charge 0, 0.8 Å into the Si from interface 1, the upper (001) face of Si under SiO₂; in charge −2, 0.8 Å into the amorphous HfO₂ from interface 2, the first interface of SiO₂ with HfO₂ (started beside O237)", "note": "A cell of twice the area moves HSE06's energy of charge 0 by +0.17 eV and −1 by -0.24 eV, so the values aren't converged to better than that. In a cell of twice the area, charge −1 relaxed to other bonds, which is part of its change there.", "HSE06": 1.13, "HISS": 1.37, "r²SCAN": 0.8}]}, {"quantity": "the formation energy of charge −1, in eV, with atoms exchanged with their elements and the Fermi level at the valence edge of Si", "methods_and_checks": ["Plane-wave PAW DFT, with waves that fade out about a cutoff of 510 eV and end at 561, the one k-point (¼, ¼, ¼) and 0.01 eV of Gaussian smearing. The meta-GGA r²SCAN and the screened hybrid HSE06 each relaxed all the atoms, at a fixed lattice. Each cell is a periodic stack of 200 to 350 atoms or so, and a charge's images are corrected for in a model of layered dielectrics. Each charge has the lowest form that a search found near that site with the charge kept at the defect. Where a level lies outside the stack's gap, one of its charges is only metastable, and may lie several eV over a form that gives its carrier to the bands. A layer's band edges are calculated apart, in the same functional on a k-mesh, and lined up by the potential at its inner atoms. They are the bulk material's, and lack a thin layer's confinement, though a monolayer's are those of the lone sheet. A crystal's have r²SCAN's shift from spin–orbit coupling, which nothing else has, and a glass's lie in the tails of its bands. Against 10 measured levels of dangling bonds at Si and SiC under SiO₂, HSE06 was 0.58 eV off on average (28% of the gap). That failed our check, as it did no better between like cases than predicting no change. On Si its +1/0 levels were on average 0.31 eV too low (28%), and its 0/−1 levels 0.13 eV too high (12%). On SiC those of a C adatom over a second-layer C, which may not be the measured centre, were 2.01 eV too high (62%). Against 46 measured levels of main-group defects in bulk crystals, placed in the middle of such stacks' channels, HSE06 gave a value for 43, and was 0.13 eV off on average (7% of the gap). That missed our marks, but beat predicting no change between like cases. Against 24 measured levels of transition metals placed likewise, HSE06 was 0.18 eV off on average (13% of the gap). That passed our check. Against 9 measured levels in insulators, which are less surely assigned, HSE06 gave a value for 7, and was 0.54 eV off on average (8% of the insulator's calculated gap), mostly too low. That missed our marks, but beat predicting no change between like cases. Against 36 measured valence offsets at insulators, HSE06 was 0.73 eV off on average (36% of their size), mostly too low. That missed our marks, but beat predicting no change between like cases. HSE06's isotropic hyperfine couplings were a median of 22% from 9 measured ones. That missed our marks, but beat predicting no change between like cases."], "members": [{"member": "0.4 Å into the Si from interface 1, the upper (001) face of Si under SiO₂ (started beside O100)", "note": "In charge −1 the atoms ended in different forms in HSE06 and r²SCAN, so part of their difference is one of structure. A cell of twice the area moves HSE06's energy of charge 0 by +0.15 eV, so the values aren't converged to better than that.", "HSE06": -0.05, "HISS": 0.13, "r²SCAN": -0.6}, {"member": "1.0 Å into the amorphous SiO₂ from interface 1, the upper (001) face of Si under SiO₂ (started beside O107)", "note": "In HSE06's charge −1 and −2 the defect's rebonding has left Si82 short of a bond, about 5 Å away and 1.7 Å into the Si from interface 1, the upper (001) face of Si under SiO₂. In HSE06's charge −1 and −2 the defect's rebonding has left Si88 short of a bond, about 5 Å away and 1.9 Å into the Si from interface 1, the upper (001) face of Si under SiO₂. In charge −1 an unpaired electron is centred there. A carrier on such an atom counts as staying at the defect, but the place given doesn't follow it there. In HSE06's charge 0 the added atom has displaced one of the stack's own, which leaves O107 as the interstitial. The place given is that one's, but the near atoms are centred on the added atom. A cell of twice the area moves HSE06's energy of charge 0 by +0.15 eV and −1 by +0.16 eV, so the values aren't converged to better than that.", "HSE06": -0.84, "HISS": -0.68, "r²SCAN": -1.38}, {"member": "2.5 Å into the amorphous SiO₂ from interface 1, the upper (001) face of Si under SiO₂ (started beside O237)", "note": "A cell of twice the area moves HSE06's energy of charge 0 by +0.17 eV and −1 by -0.24 eV, so the values aren't converged to better than that. In a cell of twice the area, charge −1 relaxed to other bonds, which is part of its change there."}]}, {"quantity": "the level −1/−2, in eV over the valence edge of Si", "methods_and_checks": ["Plane-wave PAW DFT, with waves that fade out about a cutoff of 510 eV and end at 561, the one k-point (¼, ¼, ¼) and 0.01 eV of Gaussian smearing. The meta-GGA r²SCAN and the screened hybrid HSE06 each relaxed all the atoms, at a fixed lattice. Each cell is a periodic stack of 200 to 350 atoms or so, and a charge's images are corrected for in a model of layered dielectrics. Each charge has the lowest form that a search found near that site with the charge kept at the defect. Where a level lies outside the stack's gap, one of its charges is only metastable, and may lie several eV over a form that gives its carrier to the bands. A layer's band edges are calculated apart, in the same functional on a k-mesh, and lined up by the potential at its inner atoms. They are the bulk material's, and lack a thin layer's confinement, though a monolayer's are those of the lone sheet. A crystal's have r²SCAN's shift from spin–orbit coupling, which nothing else has, and a glass's lie in the tails of its bands. Against 10 measured levels of dangling bonds at Si and SiC under SiO₂, HSE06 was 0.58 eV off on average (28% of the gap). That failed our check, as it did no better between like cases than predicting no change. On Si its +1/0 levels were on average 0.31 eV too low (28%), and its 0/−1 levels 0.13 eV too high (12%). On SiC those of a C adatom over a second-layer C, which may not be the measured centre, were 2.01 eV too high (62%). Against 46 measured levels of main-group defects in bulk crystals, placed in the middle of such stacks' channels, HSE06 gave a value for 43, and was 0.13 eV off on average (7% of the gap). That missed our marks, but beat predicting no change between like cases. Against 24 measured levels of transition metals placed likewise, HSE06 was 0.18 eV off on average (13% of the gap). That passed our check. Against 9 measured levels in insulators, which are less surely assigned, HSE06 gave a value for 7, and was 0.54 eV off on average (8% of the insulator's calculated gap), mostly too low. That missed our marks, but beat predicting no change between like cases. Against 36 measured valence offsets at insulators, HSE06 was 0.73 eV off on average (36% of their size), mostly too low. That missed our marks, but beat predicting no change between like cases. HSE06's isotropic hyperfine couplings were a median of 22% from 9 measured ones. That missed our marks, but beat predicting no change between like cases."], "members": [{"member": "in charge −1, 0.4 Å into the Si from interface 1, the upper (001) face of Si under SiO₂; in charge −2, 0.3 Å into the Si from interface 1, the upper (001) face of Si under SiO₂ (started beside O100)", "note": "In HSE06 these two charges are never the lowest together. In charge −1 the atoms ended in different forms in HSE06 and r²SCAN, so part of their difference is one of structure. A cell of twice the area moves HSE06's energy of charge 0 by +0.15 eV, so the values aren't converged to better than that.", "HSE06": 0.77, "HISS": 1.12, "TASK": 0.39, "r²SCAN": 0.59}, {"member": "in charge −1, 1.0 Å into the amorphous SiO₂ from interface 1, the upper (001) face of Si under SiO₂; in charge −2, 1.0 Å into the amorphous SiO₂ from interface 1, the upper (001) face of Si under SiO₂ (started beside O107)", "note": "In HSE06 these two charges are never the lowest together. In HSE06's charge −1 and −2 the defect's rebonding has left Si82 short of a bond, about 5 Å away and 1.7 Å into the Si from interface 1, the upper (001) face of Si under SiO₂. In HSE06's charge −1 and −2 the defect's rebonding has left Si88 short of a bond, about 5 Å away and 1.9 Å into the Si from interface 1, the upper (001) face of Si under SiO₂. In charge −1 an unpaired electron is centred there. A carrier on such an atom counts as staying at the defect, but the place given doesn't follow it there. In HSE06's charge 0 the added atom has displaced one of the stack's own, which leaves O107 as the interstitial. The place given is that one's, but the near atoms are centred on the added atom. A cell of twice the area moves HSE06's energy of charge 0 by +0.15 eV and −1 by +0.16 eV, so the values aren't converged to better than that.", "HSE06": 1.35, "HISS": 1.69, "TASK": 1.23, "r²SCAN": 1.07}, {"member": "in charge −1, 2.5 Å into the amorphous SiO₂ from interface 1, the upper (001) face of Si under SiO₂; in charge −2, 0.8 Å into the amorphous HfO₂ from interface 2, the first interface of SiO₂ with HfO₂ (started beside O237)", "note": "In HSE06 these two charges are never the lowest together. A cell of twice the area moves HSE06's energy of charge 0 by +0.17 eV and −1 by -0.24 eV, so the values aren't converged to better than that. In a cell of twice the area, charge −1 relaxed to other bonds, which is part of its change there."}]}, {"quantity": "the formation energy of charge −2, in eV, with atoms exchanged with their elements and the Fermi level at the valence edge of Si", "methods_and_checks": ["Plane-wave PAW DFT, with waves that fade out about a cutoff of 510 eV and end at 561, the one k-point (¼, ¼, ¼) and 0.01 eV of Gaussian smearing. The meta-GGA r²SCAN and the screened hybrid HSE06 each relaxed all the atoms, at a fixed lattice. Each cell is a periodic stack of 200 to 350 atoms or so, and a charge's images are corrected for in a model of layered dielectrics. Each charge has the lowest form that a search found near that site with the charge kept at the defect. Where a level lies outside the stack's gap, one of its charges is only metastable, and may lie several eV over a form that gives its carrier to the bands. A layer's band edges are calculated apart, in the same functional on a k-mesh, and lined up by the potential at its inner atoms. They are the bulk material's, and lack a thin layer's confinement, though a monolayer's are those of the lone sheet. A crystal's have r²SCAN's shift from spin–orbit coupling, which nothing else has, and a glass's lie in the tails of its bands. Against 10 measured levels of dangling bonds at Si and SiC under SiO₂, HSE06 was 0.58 eV off on average (28% of the gap). That failed our check, as it did no better between like cases than predicting no change. On Si its +1/0 levels were on average 0.31 eV too low (28%), and its 0/−1 levels 0.13 eV too high (12%). On SiC those of a C adatom over a second-layer C, which may not be the measured centre, were 2.01 eV too high (62%). Against 46 measured levels of main-group defects in bulk crystals, placed in the middle of such stacks' channels, HSE06 gave a value for 43, and was 0.13 eV off on average (7% of the gap). That missed our marks, but beat predicting no change between like cases. Against 24 measured levels of transition metals placed likewise, HSE06 was 0.18 eV off on average (13% of the gap). That passed our check. Against 9 measured levels in insulators, which are less surely assigned, HSE06 gave a value for 7, and was 0.54 eV off on average (8% of the insulator's calculated gap), mostly too low. That missed our marks, but beat predicting no change between like cases. Against 36 measured valence offsets at insulators, HSE06 was 0.73 eV off on average (36% of their size), mostly too low. That missed our marks, but beat predicting no change between like cases. HSE06's isotropic hyperfine couplings were a median of 22% from 9 measured ones. That missed our marks, but beat predicting no change between like cases."], "members": [{"member": "0.3 Å into the Si from interface 1, the upper (001) face of Si under SiO₂ (started beside O100)", "note": "In charge −1 the atoms ended in different forms in HSE06 and r²SCAN, so part of their difference is one of structure. A cell of twice the area moves HSE06's energy of charge 0 by +0.15 eV, so the values aren't converged to better than that.", "HSE06": 0.72, "HISS": 1.25, "r²SCAN": -0.01}, {"member": "1.0 Å into the amorphous SiO₂ from interface 1, the upper (001) face of Si under SiO₂ (started beside O107)", "note": "In HSE06's charge −1 and −2 the defect's rebonding has left Si82 short of a bond, about 5 Å away and 1.7 Å into the Si from interface 1, the upper (001) face of Si under SiO₂. In HSE06's charge −1 and −2 the defect's rebonding has left Si88 short of a bond, about 5 Å away and 1.9 Å into the Si from interface 1, the upper (001) face of Si under SiO₂. In charge −1 an unpaired electron is centred there. A carrier on such an atom counts as staying at the defect, but the place given doesn't follow it there. In HSE06's charge 0 the added atom has displaced one of the stack's own, which leaves O107 as the interstitial. The place given is that one's, but the near atoms are centred on the added atom. A cell of twice the area moves HSE06's energy of charge 0 by +0.15 eV and −1 by +0.16 eV, so the values aren't converged to better than that.", "HSE06": 0.51, "HISS": 1.01, "r²SCAN": -0.31}, {"member": "0.8 Å into the amorphous HfO₂ from interface 2, the first interface of SiO₂ with HfO₂ (started beside O237)", "note": "A cell of twice the area moves HSE06's energy of charge 0 by +0.17 eV and −1 by -0.24 eV, so the values aren't converged to better than that. In a cell of twice the area, charge −1 relaxed to other bonds, which is part of its change there.", "HISS": -1.34}]}]}